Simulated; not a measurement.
{"formula": "Rb3Ag2PbCl9", "space_group": "P-3m1", "property": "plasma frequency and Fermi velocity", "method": {"name": "r²SCAN+rVV10", "program": "The DFT code and BoltzTraP2 26.3.1", "known_error": "In our tests on 28 metals, its plasma frequencies missed the measured ones by 13% in the median and were mostly too high, most of all in the magnets Fe and FeSn, at 1.7 and 2.6 times the measured."}, "notes": ["BoltzTraP2 interpolated the bands from 182 irreducible k-points. The sums over the Fermi surface are at 300 K, without spin–orbit coupling. The plasma frequency is Drude's, unscreened. All electrons are taken to have one mean free path λ, which isn't calculated. Correlations that make electrons heavier are left out."], "caution": "The crystal's structure or ground state is in some doubt; see the notes after the results.", "values": {"plasma_frequency_eV": 1.83, "rms_fermi_velocity_1e5_m_per_s": 3.31, "resistivity_times_mean_free_path_1e-16_ohm_m2": 50.6, "lowest_plasma_frequency_eV": 1.59, "highest_plasma_frequency_eV": 1.94, "resistivity_times_mean_free_path_along_best_axis_1e-16_ohm_m2": 46.2, "resistivity_times_mean_free_path_along_worst_axis_1e-16_ohm_m2": 62.2}, "structure": {"cell": {"a": 7.334, "c": 9.075}, "sites": [["Rb", "1a", 0, 0, 0], ["Rb", "2d", "1/3", "2/3", 0.3082], ["Ag", "2d", "1/3", "2/3", 0.8427], ["Pb", "1b", 0, 0, 0.5], ["Cl", "3e", 0.5, 0, 0], ["Cl", "6i", 0.1711, 0.8289, 0.6714]], "relaxed_in": "r²SCAN+rVV10", "starting_structure": "a calculated one from the Alexandria database"}, "ground_state": {"method": "r²SCAN+rVV10", "program": "dft", "energy_above_hull_meV_per_atom": 37, "magnetic_order": "none"}, "notes_on_the_results": {"notes": ["The plasma frequency is 1.94 eV in the ab plane and 1.59 along c, with a root mean square of 1.83. On their own k-mesh, these sums have 0.33 states per eV and atom at the Fermi level.", "The resistivity times λ is 46.2 × 10⁻¹⁶ Ω m² in the ab plane and 62.2 along c, with a harmonic mean of 50.6.", "The remaining notes are on the crystal's structure and ground state.", "The ground state's Fermi level lies about 1.0 eV below a gap of about 2.6 eV, with 2 holes between them for every 15 atoms.", "In our runs, under 1% of the halogen-rich crystals that began from a measured structure were metals without moments. So the real crystal may distort, split its valences or take moments, and have a gap, though HSE06 seldom opened one in such a metal's own structure."]}, "run_times": {"this_property": ["r²SCAN+rVV10 single point with band energies, 5 runs (15 atoms, 135 k-points): from 14 s (bands at 31 k-points) to 39 s (bands at 320 k-points) on 16 vCPUs, summing to 1.7 min.", "BoltzTraP2, band interpolation and Boltzmann transport, 3 runs (15 atoms, 3 bands): from 2 s (31 irreducible k-points) to 2 s (182 irreducible k-points) on 4 vCPUs (Intel Xeon), summing to 6 s.", "Together these used 27 vCPU-minutes."]}}